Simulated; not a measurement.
{"formula": "NiSc7Br12", "space_group": "R-3", "property": "band gap and magnetic moments under pressure", "method": {"name": "r²SCAN+rVV10, from cells of slightly less and more volume with the shape and atoms relaxed, at 0 K", "program": "dft", "known_error": "In our tests of r²SCAN on nine mostly stiff crystals without moments, the gap's dE/d ln V was on average 1.0 eV from the measured one and its dE/dP 7 meV per GPa, though a soft crystal's error per GPa can be many times that, and those tests say nothing of a magnet's slopes."}, "notes": ["The remaining notes are on the crystal's structure and ground state.", "Without a U, the gap in r²SCAN+rVV10 of a compound with moments on an open d shell can be several times too narrow.", "r²SCAN+rVV10 can choose the wrong magnetic order, or give one to a crystal that really has none."], "caution": "Some of these results are doubtful; see the notes after them.", "structure": {"cell": {"a": 13.79, "c": 9.422}, "sites": [["Ni", "3a", 0, 0, 0], ["Sc", "3b", 0, 0, 0.5], ["Sc", "18f", 0.0451, 0.1616, 0.8521], ["Br", "18f", 0.0213, 0.5861, 0.6607], ["Br", "18f", 0.0518, 0.1815, 0.3364]], "relaxed_in": "r²SCAN+rVV10", "starting_structure": "a calculated one from the Materials Project"}, "values": {"gap_slope_with_pressure_meV_per_GPa": -14.8, "gap_slope_with_log_volume_eV": 0.47, "least_direct_gap_slope_with_log_volume_eV": -0.57, "log_moment_slope_with_log_volume": 0.02, "hydrostatic_bulk_modulus_GPa": 32.0}, "ground_state": {"method": "r²SCAN+rVV10", "program": "dft", "energy_above_hull_meV_per_atom": 0, "band_gap_eV": 0.28, "magnetic_order": "ferromagnetic", "kind_of_order_is_decided_in_this_method": false}, "notes_on_the_results": {"notes": ["With 1% less and more volume (steps of 0.01 in ln V), and the shape and atoms relaxed, in the same magnetic order, the pressure changes by +0.33 and −0.31 GPa, which is a bulk modulus of 32.0 GPa. Each 1% of volume changes a by 0.34% and c by 0.33%.", "The r²SCAN+rVV10 gap changes by −5 meV when squeezed and by +4 meV when stretched, so dE/d ln V is 0.47 eV and dE/dP is −14.8 meV per GPa.", "The least direct gap changes by +6 meV when squeezed and by −6 meV when stretched, so its dE/d ln V is −0.57 eV and its dE/dP is 17.8 meV per GPa.", "The integral of the spin density's size, which is 0.06 μB per atom, changes by −0.02% when squeezed and by +0.02% when stretched, so d ln m/d ln V is 0.02. The net moment doesn't change.", "A slope of under 1 eV in the volume is within the method's error, so even its sign is unsure.", "The remaining notes are on the crystal's structure and ground state.", "The magnetic order is undecided, since the lowest states are too close to rank with confidence. The spins lie 8.6 Å or more apart and hardly couple, so they would be paramagnetic at all but the lowest temperatures."]}, "run_times": {"this_property": ["r²SCAN+rVV10 relaxation in a fixed cell, 5 runs (20 atoms, 100 k-points, spin-polarised): from 24 s (1 step) to 66 s (4 steps) on 16 vCPUs (AMD EPYC), summing to 3.3 min.", "r²SCAN+rVV10 single point with band energies, 3 runs (20 atoms, 100 k-points, bands at 47 k-points, spin-polarised): 27 to 54 s each on 16 vCPUs (AMD EPYC), summing to 1.8 min.", "Together these used 82 vCPU-minutes."]}}